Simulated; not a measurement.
{"property": "core-level binding energies and their shifts (XPS)", "surface": "bare Cu₂O(111)", "species": "Hhfac (hexafluoroacetylacetone (enol)), adsorbed whole. 1 of its C is bonded to 1 Cu of the surface; 1 of its C is bonded to 1 O of the surface. Within the adsorbate 1 O–H bond opened and 1 O–H bond formed.", "structure_from": "r²SCAN+rVV10 in our DFT code relaxed it, after a search with a learned potential. It's the lowest structure found in which the adsorbate stays whole, but the search also met a lower product of a reaction. In that functional it lies at -1.24 eV from the clean slab and the free adsorbate.", "series": ["Core levels after adsorption of the β-diketones on bare Cu₂O(111), changing the end groups", "Core levels after adsorption of Hhfac on bare oxides, changing the oxide"], "slab": "The slab was cut from the bulk crystal, with 4 trilayers, of which the lowest 2 are held. Its back is bare and relaxed. Here its cell has 34 O, 64 Cu, 5 C, 6 F and 2 H in all, on 1.24 nm², which makes 0.81 of the added species per nm². This is the stoichiometric face, whose singly bonded Cu have sunk sideways, 1.6 Å from their sites, and move easily. A face without them may be more stable, and wasn't tried. The clean face is metastable, as a rearranged form of a slab of 96 atoms lies about 0.1 eV lower in r²SCAN+rVV10.", "definition": "A binding energy is the energy that takes one electron out of that atom's core shell, with the other electrons relaxed and the nuclei held, as in the main line of an X-ray photoelectron spectrum (XPS). It counts from the clean face's vacuum level, with the substrate's own lines held where they are on the clean face, as spectra are aligned in practice. A measured spectrum counts from the sample's Fermi level, and so lies several eV lower, so it's the distances between the lines here, the substrate's included, that compare with one. A shift is this line less the other, so that a positive one is a higher binding energy. Its initial-state part is the change in the depth of the shell's Kohn–Sham level without a hole, and its final-state part is the rest, which is negative where the hole is better screened. Satellites, multiplets and vibrations are left out.", "method": "Plane-wave PAW DFT in VASP 6.6.1, in r²SCAN, HSE06 and PBEsol, all on that one structure, with a cutoff of 450 eV, real-space projectors, Gaussian smearing of 0.05 eV, the Γ point, and the Coulomb kernel cut off across the vacuum. The PAW files are O, Cu, C, F and H. Each energy is the difference of two self-consistent total energies, with and without the hole (ΔSCF). The hole is spherical and has no spin, and the rest of the core is frozen. The runs have no spin. The electron leaves the slab. Our own classical correction turns the thin slab, with a hole in every cell, into a thick solid with one hole. It treats the hole as a charge in a layered dielectric (after Komsa and Pasquarello, Phys. Rev. Lett. 110, 095505, 2013), whose permittivity is the slab's own answer to a field in r²SCAN. With a hole the bands' fillings are held, with few or no empty bands, so VASP's warnings of too few bands and of their order are expected. The energy is minimised until a step gains under 3 meV, or for at most 16 steps (twice, if those still gain over 30), in PBEsol from the ground state's orbitals, and then in each other functional from the last one's. That aims at the state which grows out of the ground state, though where the hole pulls an empty level down, electrons can drift into it. Charges are Bader's, from critic2, and count the hole's own. They're only a rough guide to a shift, since a hole makes its atom's basin swell, and the border between two atoms of one element moves easily. So a species' gain of Bader electrons overstates what the hole draws from the slab, most of all where its atom is bonded to the surface. A bond here is a distance within about 0.4 Å of the sum of two covalent radii.", "scale": "The calculation gives only differences, so each functional is made to match one measured line of each element, which no shift depends on: C 1s at 290.84 eV in CH4 gas (as given by Wang and Chong, 2025); F 1s at 694.31 eV in HF gas (as given by Beach, 1985); O 1s at 539.9 eV in H2O gas (as given by Ozaki et al., 2016); Cu 2p3/2 at 932.7 eV from the Fermi level in copper (as given by the X-Ray Data Booklet), with HSE06 made to match r²SCAN on Cu(hfac)(vtms) gas instead. ", "known_errors": "Our lab check was on OH, water and small molecules on oxides, half of them on TiO₂. r²SCAN missed 14 measured shifts between two lines of one element in one sample by 0.30 eV on average, or 11% of their mean size (HSE06 by 0.31 eV and PBEsol by 0.29 eV), and by 1.1 at most, and had the right sign in 14 of the 14 of 0.2 eV or more. It missed 4 distances between lines of unlike elements by 0.34 eV on average, or 0.16% (HSE06 by 0.26 eV and PBEsol by 0.53 eV), and by 0.5 at most. That met our own marks. It had no case like this one, with such a species on this sort of substrate, so these values' errors may be larger. A transition metal's own line in a compound is less sure: r²SCAN missed 6 measured shifts of Ti, Cr, Fe and Co between gases by 0.45 eV on average, or 18% (HSE06 by 0.30 eV). The scale of Cu is set in a metallic crystal, and carries over to other materials less well. On such scales r²SCAN's binding energies of gases were off from measurements by -0.1 to +0.1 eV for Sn, -1.2 to -0.3 eV for Ti, -1.1 to -0.3 eV for Cr, +0.3 to +0.4 eV for Fe and +0.2 to +0.9 eV for Co (at most 0.3%), and no other element was tested. A distance between such a line and another element's has that error too, and shifts between like compounds should be surer. On the molecules by which we chose the PAW files, r²SCAN's shifts differed on average from those of all-electron PySCF, whose whole core relaxes, by 0.05 eV for C (1%; 10 molecules; 0.03 eV in the final-state part alone), 0.03 eV for F (3%; 8 molecules; 0.01 eV in the final-state part alone), 0.03 eV for O (2%; 8 molecules; 0.05 eV in the final-state part alone) and 0.09 eV for Cu (16%; 3 molecules; 0.10 eV in the final-state part alone). In tests on a few insulators and semiconductors, a line moved by 0.03 eV on average and 0.16 at most with the holes twice as far apart, at the same coverage (21 holes, in PBEsol); by 0.03 eV on average and 0.10 at most with a thicker slab (9 holes, in PBEsol); by 0.01 eV on average and 0.08 at most with a finer k-mesh (15 holes, in PBEsol); by 0.03 eV on average and 0.13 at most with a cutoff of 600 eV and exact projectors (9 holes, in r²SCAN). Between our thin slabs of one compound, the distance of the substrate's own lines from each other varies by up to about 0.4 eV (0.7 in SrTiO₃). No shift of a surface species from a free molecule was checked against measurements, and such a one also has the error of the face's vacuum level. The lines are for this coverage, and include the field of the species in the other cells. In three PBEsol tests outside metals, a quarter of the coverage moved a line by 0.14 to 0.37 eV, or 14 to 27% of the species' change to the vacuum level. A line also depends on its structure: bonds 0.02 Å shorter moved one molecule's Hf 4f by 0.22 eV.", "doubts_on_the_structure": ["Its slab is in a rearranged form, 0.1 eV below that of the clean face whose lines are given here, and its energy counts from that lower one."], "substrate": {"about": "Its own lines are of a hole on one atom near the clean slab's middle, which is only 4 Å under its outermost atoms, moved by their initial-state shifts to the mean of that element's atoms there.", "binding_energy_eV": {"Cu 2p3/2": {"r²SCAN": 937.39, "HSE06": 937.46, "PBEsol": 937.4}, "O 1s": {"r²SCAN": 535.73, "HSE06": 535.67, "PBEsol": 536.01}}, "standard_deviation_of_those_atoms'_levels_in_r²SCAN_eV": {"Cu": 0.1, "O": 0.0}, "electronic_permittivity_in_the_slab's_middle_in_r²SCAN": 9.8, "change_of_the_vacuum_level_from_the_clean_face's_in_r²SCAN_eV": 0.44}, "lines": [{"line": "C 1s", "atom": "C1", "which_is": "C in Hhfac, bonded to O and 2 C, and to O of the surface", "atoms_like_it_with_itself": 1, "bond_lengths_ang": {"O": [1.37], "C": [1.53, 1.55], "surface O": [1.49]}, "height_over_the_clean_face's_outermost_heavy_atom_ang": 1.2, "doubt": "Its energy was slow to settle, probably as electrons drifted into a level that the hole pulls down. So every functional's value may include some or all of that transfer, and a measured line may be split, or lie higher. ", "binding_energy_eV": {"r²SCAN": 293.37, "HSE06": 293.61, "PBEsol": 293.31}, "shifts": [{"from": "free Hhfac's C bonded to O and 2 C (the one at 294.33 eV in r²SCAN, 1.31, 1.36 and 1.52 Å from its heavy neighbours)", "eV": {"r²SCAN": -0.96, "HSE06": -0.88, "PBEsol": -0.96}, "initial-state_part_in_r²SCAN_eV": 0.7, "final-state_part_in_r²SCAN_eV": -1.66}], "in_r²SCAN": {"bader_charge_without_and_with_the_hole_e": [1.07, -0.02], "species'_gain_of_bader_electrons_with_the_hole": 0.65, "correction_for_the_hole's_images_already_included_eV": 2.53}}, {"line": "F 1s", "atom": "F2", "which_is": "F in Hhfac, bonded to C", "atoms_like_it_with_itself": 6, "bond_lengths_ang": {"C": [1.36]}, "height_over_the_clean_face's_outermost_heavy_atom_ang": 1.7, "doubt": "Its energy was slow to settle, probably as electrons drifted into a level that the hole pulls down. So every functional's value may include some or all of that transfer, and a measured line may be split, or lie higher. ", "binding_energy_eV": {"r²SCAN": 692.5, "HSE06": 692.53, "PBEsol": 692.42}, "shifts": [{"from": "free Hhfac's F bonded to C (the mean of 6 such atoms, at 694.49 eV in r²SCAN, which lie from 694.41 to 694.63)", "eV": {"r²SCAN": -1.99, "HSE06": -2.0, "PBEsol": -2.03}, "initial-state_part_in_r²SCAN_eV": -0.24, "final-state_part_in_r²SCAN_eV": -1.75}], "in_r²SCAN": {"bader_charge_without_and_with_the_hole_e": [-0.69, 0.03], "species'_gain_of_bader_electrons_with_the_hole": 0.16, "range_of_the_like_atoms'_initial-state_shifts_from_this_one_eV": [-0.19, 0.22], "correction_for_the_hole's_images_already_included_eV": 2.69}}, {"line": "O 1s", "atom": "O3", "which_is": "O in Hhfac, bonded to H and C", "atoms_like_it_with_itself": 1, "bond_lengths_ang": {"H": [1.0], "C": [1.37]}, "hydrogen_bonds": ["donated to O, 1.61 Å from the H"], "height_over_the_clean_face's_outermost_heavy_atom_ang": 1.6, "binding_energy_eV": {"r²SCAN": 537.65, "HSE06": 537.66, "PBEsol": 537.62}, "shifts": [{"from": "the substrate's own line", "eV": {"r²SCAN": 1.92, "HSE06": 1.99, "PBEsol": 1.61}, "initial-state_part_in_r²SCAN_eV": -0.22, "final-state_part_in_r²SCAN_eV": 2.14}, {"from": "free Hhfac's O bonded to H and C", "eV": {"r²SCAN": -2.78, "HSE06": -2.76, "PBEsol": -2.78}, "initial-state_part_in_r²SCAN_eV": -1.32, "final-state_part_in_r²SCAN_eV": -1.46}], "in_r²SCAN": {"bader_charge_without_and_with_the_hole_e": [-1.24, -0.75], "species'_gain_of_bader_electrons_with_the_hole": 0.29, "correction_for_the_hole's_images_already_included_eV": 2.58}}, {"line": "C 1s", "atom": "C4", "which_is": "C in Hhfac, bonded to H and 2 C, and to Cu of the surface", "atoms_like_it_with_itself": 1, "bond_lengths_ang": {"H": [1.09], "C": [1.44, 1.53], "surface Cu": [1.99]}, "height_over_the_clean_face's_outermost_heavy_atom_ang": 1.2, "binding_energy_eV": {"r²SCAN": 289.61, "HSE06": 289.65, "PBEsol": 289.69}, "shifts": [{"from": "free Hhfac's C bonded to H and 2 C", "eV": {"r²SCAN": -2.18, "HSE06": -2.18, "PBEsol": -2.12}, "initial-state_part_in_r²SCAN_eV": -0.26, "final-state_part_in_r²SCAN_eV": -1.92}], "in_r²SCAN": {"bader_charge_without_and_with_the_hole_e": [-0.17, -1.13], "species'_gain_of_bader_electrons_with_the_hole": 0.4, "correction_for_the_hole's_images_already_included_eV": 2.56}}, {"line": "O 1s", "atom": "O5", "which_is": "O in Hhfac, bonded to C", "atoms_like_it_with_itself": 1, "bond_lengths_ang": {"C": [1.24]}, "hydrogen_bonds": ["accepted from O, 1.61 Å from the H"], "height_over_the_clean_face's_outermost_heavy_atom_ang": 2.1, "doubt": "Its energy was slow to settle, probably as electrons drifted into a level that the hole pulls down. So every functional's value may include some or all of that transfer, and a measured line may be split, or lie higher. ", "binding_energy_eV": {"r²SCAN": 536.23, "HSE06": 536.25, "PBEsol": 536.29}, "shifts": [{"from": "the substrate's own line", "eV": {"r²SCAN": 0.49, "HSE06": 0.58, "PBEsol": 0.28}, "initial-state_part_in_r²SCAN_eV": -0.68, "final-state_part_in_r²SCAN_eV": 1.17}, {"from": "free Hhfac's O bonded to C", "eV": {"r²SCAN": -2.68, "HSE06": -2.66, "PBEsol": -2.65}, "initial-state_part_in_r²SCAN_eV": -0.77, "final-state_part_in_r²SCAN_eV": -1.91}], "in_r²SCAN": {"bader_charge_without_and_with_the_hole_e": [-1.16, -0.71], "species'_gain_of_bader_electrons_with_the_hole": 0.39, "correction_for_the_hole's_images_already_included_eV": 2.53}}, {"line": "C 1s", "atom": "C6", "which_is": "C in Hhfac, bonded to O and 2 C", "atoms_like_it_with_itself": 1, "bond_lengths_ang": {"O": [1.24], "C": [1.44, 1.55]}, "height_over_the_clean_face's_outermost_heavy_atom_ang": 1.9, "doubt": "Its energy was slow to settle, probably as electrons drifted into a level that the hole pulls down. So every functional's value may include some or all of that transfer, and a measured line may be split, or lie higher. ", "binding_energy_eV": {"r²SCAN": 291.51, "HSE06": 291.99, "PBEsol": 291.45}, "shifts": [{"from": "free Hhfac's C bonded to O and 2 C (the one at 294.47 eV in r²SCAN, 1.23, 1.43 and 1.54 Å from its heavy neighbours)", "eV": {"r²SCAN": -2.96, "HSE06": -2.74, "PBEsol": -2.91}, "initial-state_part_in_r²SCAN_eV": -0.5, "final-state_part_in_r²SCAN_eV": -2.46}], "in_r²SCAN": {"bader_charge_without_and_with_the_hole_e": [0.92, -0.22], "species'_gain_of_bader_electrons_with_the_hole": 0.56, "correction_for_the_hole's_images_already_included_eV": 2.42}}, {"line": "C 1s", "atom": "C7", "which_is": "C in Hhfac, bonded to 3 F and C", "atoms_like_it_with_itself": 2, "bond_lengths_ang": {"F": [1.32, 1.34, 1.36], "C": [1.55]}, "height_over_the_clean_face's_outermost_heavy_atom_ang": 2.5, "doubt": "Its energy was slow to settle, probably as electrons drifted into a level that the hole pulls down. So every functional's value may include some or all of that transfer, and a measured line may be split, or lie higher. ", "binding_energy_eV": {"r²SCAN": 296.83, "HSE06": 297.15, "PBEsol": 296.65}, "shifts": [{"from": "free Hhfac's C bonded to 3 F and C (the one at 298.76 eV in r²SCAN, 1.32, 1.34, 1.35 and 1.54 Å from its heavy neighbours)", "eV": {"r²SCAN": -1.93, "HSE06": -1.89, "PBEsol": -1.9}, "initial-state_part_in_r²SCAN_eV": -0.35, "final-state_part_in_r²SCAN_eV": -1.58}], "in_r²SCAN": {"bader_charge_without_and_with_the_hole_e": [1.85, 0.9], "species'_gain_of_bader_electrons_with_the_hole": 0.28, "range_of_the_like_atoms'_initial-state_shifts_from_this_one_eV": [0.0, 0.23], "correction_for_the_hole's_images_already_included_eV": 2.76}}, {"line": "Cu 2p3/2", "atom": "Cu8", "which_is": "surface Cu bonded to O, and to C of the species", "atoms_like_it_with_itself": 1, "bond_lengths_ang": {"O": [1.88], "species C": [1.99]}, "height_over_the_clean_face's_outermost_heavy_atom_ang": -0.5, "binding_energy_eV": {"r²SCAN": 937.85, "HSE06": 937.88, "PBEsol": 937.82}, "shifts": [{"from": "the substrate's own line", "eV": {"r²SCAN": 0.46, "HSE06": 0.42, "PBEsol": 0.43}, "initial-state_part_in_r²SCAN_eV": -0.03, "final-state_part_in_r²SCAN_eV": 0.49}], "in_r²SCAN": {"bader_charge_without_and_with_the_hole_e": [0.46, 1.01], "correction_for_the_hole's_images_already_included_eV": 2.3}}, {"line": "O 1s", "atom": "O9", "which_is": "surface O bonded to 3 Cu, and to C of the species", "atoms_like_it_with_itself": 1, "bond_lengths_ang": {"Cu": [1.87, 1.92, 1.95], "species C": [1.49]}, "height_over_the_clean_face's_outermost_heavy_atom_ang": -0.2, "binding_energy_eV": {"r²SCAN": 537.24, "HSE06": 537.25, "PBEsol": 537.42}, "shifts": [{"from": "the substrate's own line", "eV": {"r²SCAN": 1.51, "HSE06": 1.57, "PBEsol": 1.41}, "initial-state_part_in_r²SCAN_eV": 0.87, "final-state_part_in_r²SCAN_eV": 0.64}], "in_r²SCAN": {"bader_charge_without_and_with_the_hole_e": [-1.08, -0.71], "correction_for_the_hole's_images_already_included_eV": 2.37}}], "agreement_of_the_functionals": {"shifts_whose_sign_they_agree_on": 11, "shifts_whose_sign_they_disagree_on": 0, "their_mean_span": "0.12 eV, or 7% of the shifts' mean size"}, "clean_face's_top_atoms'_binding_energies_in_r²SCAN_eV": ["O bonded to 3 Cu, 0.0 Å deep: 535.11", "Cu bonded to 2 O, 0.7 Å deep: 937.66", "O bonded to 4 Cu, 1.1 Å deep: 536.13", "Cu bonded to O, 1.2 Å deep: 937.54", "O bonded to 4 Cu, 2.5 Å deep: 535.58"], "structure": {"about": "In Å, with z along the outward normal. The atoms with lines are numbered, and the rest of the species and the slab's nearest atoms follow.", "cell_ang": [[11.965, 0.0, 0.0], [-5.982, 10.362, 0.0], [0.0, 0.0, 23.0]], "atoms": ["C1 0.00 0.00 0.00", "F2 -4.08 1.47 0.48", "O3 0.94 0.92 0.37", "C4 -1.45 0.48 0.03", "O5 -0.87 2.65 0.84", "C6 -1.69 1.74 0.68", "C7 -3.10 1.93 1.30", "Cu8 -2.17 1.00 -1.75", "O9 0.34 -0.44 -1.38", "F -3.18 1.21 2.43", "F -3.36 3.20 1.59", "C 0.18 -1.26 0.88", "F -0.62 -2.26 0.46", "F 1.44 -1.71 0.85", "F -0.13 -0.99 2.15", "H -2.15 -0.30 0.32", "H 0.45 1.77 0.58", "Cu 1.76 -1.54 -1.88", "O -2.86 1.20 -3.49", "Cu -1.13 -1.31 -2.24", "Cu 0.39 1.28 -2.30", "Cu -1.35 0.43 -4.27", "Cu -1.34 3.70 -1.96", "Cu -4.43 3.27 -1.85", "O -2.96 4.11 -1.28", "Cu -6.00 0.51 -1.83", "O 0.39 3.16 -2.28", "Cu -2.89 2.89 -4.28", "O -2.68 -2.35 -2.27", "Cu -4.30 0.31 -4.25", "Cu 3.53 0.12 -2.33", "Cu 0.19 -2.08 -4.35", "Cu -4.36 -1.75 -1.84", "Cu 1.66 0.50 -4.40", "O -5.93 2.29 -2.31", "Cu -2.59 -4.12 -1.80", "O -5.89 -1.14 -1.11", "Cu 1.96 3.98 -1.82"]}, "run_times": ["the ground state of a slab in VASP, in PBEsol and then r²SCAN and then HSE06, with its answer to a field (111 atoms): 4,064 s on 16 vCPUs (AMD EPYC).", "a core hole of a slab in VASP, in PBEsol and then r²SCAN and then HSE06, 9 runs (111 atoms): 1,976 to 3,282 s each on 16 vCPUs (AMD EPYC, Intel Xeon)."]}